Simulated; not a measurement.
{"formula": "Bi2CoO5", "space_group": "C2/c", "property": "Bader charges", "method": {"name": "r²SCAN+U (U = 2.3 eV on Co), with Bader's analysis of the density", "program": "our DFT code", "known_error": "In our tests on over 100 crystals, our DFT code's and VASP's mean charges of an element differed by 0.01 e in the median, and by about 0.3 e at most, in perchlorates, where our DFT code's match a calculation with all the electrons."}, "notes": ["Sites are numbered by element in the order of the structure's list, and are given only where an element's atoms differ by 0.05 e or more.", "A Bader charge is not an oxidation state: in a salt it's usually smaller, and in an alloy it also counts how the atoms share the space.", "Our own script averages the atoms' charges, and gives any maximum of the density on a bond between two like atoms of a non-metal or metalloid to those atoms.", "The values leave out spin–orbit coupling.", "The remaining notes are on the crystal's structure and ground state.", "A non-collinear magnetic order, of which none was calculated, may be lower.", "In our tests on oxides, the gap in r²SCAN with a U missed measured ones by 0.5 eV on average, and was about as often too wide as too narrow.", "r²SCAN+U can choose the wrong magnetic order, or give one to a crystal that really has none."], "caution": "The crystal's structure or ground state is in some doubt; see the notes after the results.", "values": {"mean_charges_e": {"Bi": 2.11, "Co": 1.64, "O": -1.17}, "charges_of_unlike_sites_e": {"Bi1": 1.98, "Bi2": 2.23, "O1": -1.18, "O2": -1.22, "O3": -1.17, "O4": -1.18, "O5": -1.11}, "mean_basin_volumes_Å3": {"Bi": 18.1, "Co": 10.1, "O": 15.4}}, "structure": {"cell": {"a": 15.696, "b": 6.93, "c": 10.835, "beta": 123.01}, "sites": [["Bi", "8f", 0.0365, 0.2309, 0.4801], ["Bi", "8f", 0.1413, 0.38, 0.8468], ["Co", "8f", 0.1974, 0.1152, 0.3059], ["O", "8f", 0.0106, 0.3614, 0.8822], ["O", "8f", 0.0957, 0.0263, 0.1154], ["O", "8f", 0.1289, 0.3063, 0.3291], ["O", "8f", 0.1837, 0.367, 0.684], ["O", "8f", 0.2125, 0.0869, 0.9321]], "relaxed_in": "r²SCAN+U (U = 2.3 eV on Co)", "starting_structure": "a calculated one from the Alexandria database"}, "ground_state": {"method": "r²SCAN+U", "program": "our DFT code", "energy_above_hull_meV_per_atom": 133, "magnetic_order": "antiferromagnetic"}, "notes_on_the_results": {"notes": ["The remaining notes are on the crystal's structure and ground state.", "The ground state's band edges weren't searched for again with spin–orbit coupling, so its gap with that may be too wide."]}, "run_times": {"this_property": ["Our DFT code, r²SCAN+U single point with Bader charges (64 atoms, 50 k-points, spin-polarised): 2.8 min on 16 vCPUs (AMD EPYC)."]}}